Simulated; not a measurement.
{"formula": "C9H13NO2S", "space_group": "P2_1", "property": "band gap under pressure", "method": {"name": "r²SCAN+rVV10, from cells of slightly less and more volume with the shape and atoms relaxed, at 0 K", "program": "dft", "known_error": "In our tests of r²SCAN on nine mostly stiff crystals without moments, the gap's dE/d ln V was on average 1.0 eV from the measured one and its dE/dP 7 meV per GPa, though a soft crystal's error per GPa can be many times that."}, "notes": ["Its molecules, chains or layers are only weakly bound to one another, so the modulus, and any slope per GPa, is rough.", "The remaining notes are on the crystal's structure and ground state.", "In a crystal of molecules, the gap in r²SCAN+rVV10 was typically 35 to 45% narrower than by G₀W₀ in our tests."], "structure": {"cell": {"a": 8.011, "b": 5.709, "c": 10.132, "beta": 96.43}, "sites": [["C", "2a", 0.1002, 0.0016, 0.3452], ["C", "2a", 0.1403, 0.0701, 0.4765], ["C", "2a", 0.1521, 0.7828, 0.3048], ["C", "2a", 0.2351, 0.928, 0.568], ["C", "2a", 0.2492, 0.6393, 0.3944], ["C", "2a", 0.2715, 1, 0.7105], ["C", "2a", 0.2929, 0.7117, 0.525], ["C", "2a", 0.3695, 0.833, 0.0557], ["C", "2a", 0.3984, 0.558, 0.6207], ["H", "2a", 0.0115, 0.8197, 0.1233], ["H", "2a", 0.0274, 0.1156, 0.2752], ["H", "2a", 0.0956, 0.2379, 0.5083], ["H", "2a", 0.2196, 0.1726, 0.7267], ["H", "2a", 0.2156, 0.8765, 0.7756], ["H", "2a", 0.2879, 0.4683, 0.3631], ["H", "2a", 0.3, -0.0104, 0.0211], ["H", "2a", 0.3376, 0.5319, 0.7111], ["H", "2a", 0.4066, 0.0027, 0.7425], ["H", "2a", 0.4205, 0.3876, 0.5776], ["H", "2a", 0.4545, 0.7783, 0.9847], ["H", "2a", 0.4383, 0.8644, 0.1531], ["H", "2a", 0.5208, 0.6384, 0.6515], ["O", "2a", 0.1223, 0.5771, 0.9458], ["O", "2a", 0.3123, 0.4059, 0.1309], ["N", "2a", 0.0949, 0.706, 0.1733], ["S", "2a", 0.2237, 0.6061, 0.0722]], "relaxed_in": "r²SCAN+rVV10", "starting_structure": "a measured one from the Crystallography Open Database"}, "values": {"gap_slope_with_pressure_meV_per_GPa": -124, "gap_slope_with_log_volume_eV": 1.59, "least_direct_gap_slope_with_log_volume_eV": 1.63, "hydrostatic_bulk_modulus_GPa": 12.8}, "ground_state": {"method": "r²SCAN+rVV10", "program": "dft", "energy_above_hull_meV_per_atom": 155, "band_gap_eV": 4.24, "magnetic_order": "none"}, "notes_on_the_results": {"notes": ["With 2% less and more volume (steps of 0.02 in ln V), and the shape and atoms relaxed, the pressure changes by +0.28 and −0.23 GPa, which is a bulk modulus of 12.8 GPa. Each 1% of volume changes a by 0.34%, b by 0.35% and c by 0.33%, and the angles too.", "The r²SCAN+rVV10 gap changes by −32 meV when squeezed and by +32 meV when stretched, so dE/d ln V is 1.59 eV and dE/dP is −124.0 meV per GPa.", "The least direct gap changes by −32 meV when squeezed and by +33 meV when stretched, so its dE/d ln V is 1.63 eV and its dE/dP is −127.1 meV per GPa.", "The remaining notes are on the crystal's structure and ground state.", "Its volume ends 8% smaller than in the measured structure from which it began. The calculation leaves out thermal and zero-point expansion."]}, "run_times": {"this_property": ["r²SCAN+rVV10 relaxation in a fixed cell, 9 runs (52 atoms, 90 k-points): from 21 s (1 step) to 1.8 min (9 steps) on 16 vCPUs (Intel Xeon), summing to 10 min.", "r²SCAN+rVV10 single point with band energies, 3 runs (52 atoms, 24 k-points): from 17 s (bands at 33 k-points) to 21 s (bands at 37 k-points) on 16 vCPUs (Intel Xeon), summing to 56 s.", "Together these used 3.0 vCPU-hours."]}}